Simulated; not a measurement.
{"material": "amorphous Ge₅₀Te₅₀", "family": "infrared chalcogenide glasses", "design": {"base": "Te", "second": "Ge", "second_percent": 50, "third": null, "third_percent": 0, "fourth": null, "fourth_percent": 0}, "nominal_atomic_percent": {"Ge": 50.0, "Te": 50.0}, "method": "One cell of this glass, which learned potentials quenched from the melt and DFT then relaxed. One cell's values scatter about the glass's. The melts were cooled under a load, which was chosen to bring six trial glasses near their measured densities. So fast a quench leaves more disorder than a real glass has, and the composition may really crystallise or unmix. VASP then calculated the cells in r²SCAN+rVV10 at one k-point, without spin. A cell counts as relaxed if no force is over 0.15 eV/Å. A learned potential proposes how the ions follow a strain or a field, and directions in which it slides are pinned. That can leave one cell's modulus a fifth too high. The moduli are Voigt's averages, an upper bound. Neighbours are counted within 0.4 Å of the sum of their covalent radii but not across four-membered rings, and their means are over the atoms. The mean bond length averages each kind of bond's median. The formation energy is from the elements' crystals and molecules, whose runs had their own cutoff and k-meshes, with no correction. The electrons' responses are plain r²SCAN's. The spectrum is of independent electrons on a finer mesh, with the empty bands raised by HSE06's shift. Tauc's line is fitted where α is 100,000 to 400,000 per cm. The index is at 1550 nm, from that spectrum alone. The index leaves out the defects' absorption, below the Tauc gap or under 0.25 eV in r²SCAN. A nearly gapless cell's index can be a fifth from the others'.", "check_against_measurements": {"summary": "Against measurements on chalcogenide films and glasses, this method's mean error, and its root-mean-square error in a change, were: density 3% low and 4% (32 cases, and 1 with no value); Young's modulus 14% low and 20% (32 cases); index 7% high and 11% (18 cases); dielectric constant κ 4% high and 24% (8 cases, and 2 with no value); Tauc gap 22% low and 29% (27 cases). Over amorphous materials of all sorts, they were 1% high and 2% for 50 bond lengths, and 1% high and 13% for 53 coordination numbers. Between like materials the Tauc gap did no better than predicting no change. There were too few cases to judge dielectric constant κ. No formation energy or thermal conductivity was compared.", "properties": {"density": {"bar": "met", "least_change_taken_as_resolved": "10%"}, "Young's modulus": {"bar": "missed, with an error in a change of 20%, against a bar of 13% and 44% for predicting no change", "least_change_taken_as_resolved": "22%"}, "refractive index": {"bar": "missed, with an error in a change of 11%, against a bar of 3.5% and 22% for predicting no change", "least_change_taken_as_resolved": "13%"}, "mean bond length": {"bar": "missed, with an error in a change of 2.7% among films, against a bar of 2% and 22% for predicting no change", "least_change_taken_as_resolved": "4%"}, "mean coordination number": {"bar": "missed, with an error in a change of 13% (15% among films), against a bar of 10% and 69% for predicting no change", "least_change_taken_as_resolved": "17%"}}, "failed": {"Tauc gap, between like materials": "an error in a change of 29%, against a bar of 9% and 24% for predicting no change"}}, "atoms_in_the_cell": {"Ge": 50, "Te": 50}, "density_g_per_cm3": 5.41, "youngs_modulus_gpa": 23.865, "mean_coordination": 3.04, "mean_bond_length_angstrom": 2.694, "formation_energy_ev_per_atom": 0.066, "static_dielectric_constant": 29.518, "refractive_index": 4.776, "tauc_gap_ev": 0.405, "bulk_modulus_gpa": 19.957, "shear_modulus_gpa": 9.174, "electronic_dielectric_constant": 16.95, "hse06_gap_between_levels_at_gamma_ev": 0.834, "failures": [], "structure_from_the_learned_potential": {"cubic_cell_side_angstrom": 14.516, "positions_angstrom": {"Ge": [[2.794, 5.813, 9.186], [11.529, 1.202, 1.157], [10.681, 0.678, 11.752], [11.862, 1.64, 5.388], [0.736, 14.49, 0.822], [9.082, 8.552, 9.944], [12.877, 2.888, 9.332], [4.404, 12.378, 10.337], [5.695, 5.303, 6.504], [9.28, 11.165, 12.316], [3.283, 3.215, 12.802], [9.662, 2.782, 1.757], [4.142, 6.955, 3.012], [8.183, 14.068, 14.465], [7.851, 7.901, 3.057], [6.411, 7.53, 7.526], [10.552, 10.227, 4.577], [4.96, 13.541, 5.335], [9.999, 3.071, 11.554], [1.607, 6.298, 4.485], [0.408, 6.172, 9.908], [3.392, 11.041, 3.259], [2.859, 7.486, 13.07], [0.279, 3.306, 7.754], [3.262, 5.092, 1.444], [8.452, 13.395, 4.99], [13.966, 7.806, 8.22], [6.884, 5.766, 14.169], [13.65, 3.753, 2.773], [4.929, 1.637, 7.52], [0.549, 7.592, 2.429], [13.376, 9.066, 5.042], [5.29, 8.879, 10.894], [0.788, 7.871, 11.656], [3.86, 12.874, 14.304], [8.066, 1.778, 5.409], [11.286, 6.884, 11.622], [2.535, 0.477, 8.001], [13.148, 10.963, 11.646], [11.458, 8.751, 8.319], [11.913, 7.028, 4.715], [5.958, 6.618, 11.814], [6.897, 10.08, 4.018], [0.733, 0.328, 11.476], [11.914, 0.128, 3.354], [7.171, 0.494, 12.427], [10.603, 14.188, 14.009], [10.94, 6.533, 2.399], [9.212, 5.135, 0.963], [1.906, 0.543, 4.253]], "Te": [[11.064, 11.148, 10.004], [0.623, 9.662, 9.74], [5.187, 3.669, 0.286], [1.773, 13.031, 9.677], [7.476, 3.096, 12.103], [3.999, 8.161, 8.631], [10.448, 3.8, 9.118], [5.911, 5.072, 3.926], [13.294, 6.013, 1.188], [7.13, 10.407, 9.851], [5.958, 7.918, 1.094], [3.718, 10.453, 12.201], [7.254, 3.366, 7.469], [5.911, 12.426, 3.075], [4.669, 1.563, 4.81], [13.794, 4.306, 11.352], [1.175, 8.516, 6.184], [6.261, 13.732, 7.564], [12.716, 0.288, 10.115], [10.285, 12.576, 3.083], [7.597, 6.273, 9.687], [3.124, 4.596, 6.889], [13.675, 5.157, 5.285], [1.655, 5.153, 13.831], [2.146, 8.813, 0.734], [1.128, 12.589, 13.629], [7.669, 1.071, 2.0], [8.366, 10.833, 6.103], [10.039, 7.234, 6.431], [9.995, 8.865, 1.687], [4.611, 9.295, 5.019], [12.372, 10.859, 6.655], [13.755, 2.027, 0.027], [14.224, 13.501, 3.037], [0.218, 0.874, 6.616], [11.504, 11.783, 14.008], [4.575, 14.514, 12.112], [8.683, 13.972, 10.566], [1.859, 2.343, 9.792], [3.198, 0.55, 1.416], [1.813, 3.579, 3.081], [4.528, 4.568, 10.749], [2.536, 12.554, 5.454], [13.953, 9.942, 2.704], [7.226, 11.726, 14.431], [9.172, 8.347, 12.638], [13.063, 8.456, 12.987], [10.046, 3.443, 4.297], [10.986, 4.748, 13.435], [10.011, 0.278, 6.807]]}}, "structure_relaxed_by_dft": {"cubic_cell_side_angstrom": 14.538, "positions_angstrom": {"Ge": [[2.822, 5.681, 9.193], [11.471, 1.26, 1.133], [10.709, 0.722, 11.788], [11.834, 1.821, 5.332], [0.713, 0.088, 0.814], [9.039, 8.556, 9.92], [12.863, 2.873, 9.281], [4.371, 12.324, 10.28], [5.679, 5.27, 6.515], [9.384, 11.265, 12.331], [3.243, 3.212, 12.9], [9.583, 2.849, 1.688], [4.19, 7.011, 3.128], [8.13, 14.064, 14.429], [7.938, 7.953, 3.003], [6.425, 7.503, 7.55], [10.721, 10.292, 4.554], [4.997, 13.446, 5.358], [10.009, 3.115, 11.614], [1.644, 6.206, 4.526], [0.449, 6.123, 9.888], [3.436, 11.007, 3.229], [2.921, 7.511, 13.01], [0.285, 3.14, 7.688], [3.154, 5.151, 1.498], [8.504, 13.446, 5.0], [13.917, 7.647, 8.158], [6.845, 5.861, 14.212], [13.621, 3.76, 2.798], [4.913, 1.607, 7.645], [0.727, 7.648, 2.437], [13.539, 9.08, 5.107], [5.292, 8.888, 10.863], [0.84, 7.882, 11.593], [3.806, 12.98, 14.158], [8.019, 1.715, 5.452], [11.312, 6.974, 11.605], [2.511, 0.296, 8.078], [13.248, 10.942, 11.625], [11.48, 8.726, 8.369], [11.98, 7.112, 4.751], [5.879, 6.649, 11.868], [7.029, 10.12, 4.009], [0.731, 0.41, 11.668], [11.912, 0.246, 3.349], [7.152, 0.493, 12.376], [10.576, 14.206, 14.022], [11.042, 6.556, 2.456], [9.212, 5.252, 0.925], [1.783, 0.477, 4.416]], "Te": [[11.086, 11.192, 10.08], [0.462, 9.659, 9.637], [5.157, 3.734, 0.335], [1.702, 12.998, 9.933], [7.543, 3.108, 12.414], [3.97, 8.055, 8.647], [10.451, 3.85, 9.159], [5.954, 5.093, 3.924], [13.404, 6.05, 1.255], [7.036, 10.387, 9.63], [5.904, 7.989, 1.124], [3.761, 10.456, 12.202], [7.176, 3.306, 7.527], [5.981, 12.428, 2.993], [4.614, 1.475, 4.928], [13.757, 4.304, 11.302], [1.286, 8.358, 6.232], [6.303, 13.74, 7.625], [12.788, 0.315, 10.214], [10.345, 12.643, 3.121], [7.594, 6.249, 9.761], [3.148, 4.476, 6.872], [13.687, 5.151, 5.292], [1.63, 5.232, 13.793], [2.106, 8.954, 0.57], [1.032, 12.648, 13.709], [7.662, 1.04, 1.966], [8.518, 10.886, 6.099], [10.106, 7.199, 6.515], [10.11, 8.914, 1.683], [4.745, 9.404, 5.063], [12.5, 10.86, 6.712], [13.67, 2.057, 14.457], [14.208, 13.587, 2.99], [0.118, 0.624, 6.696], [11.531, 11.811, 14.066], [4.595, 0.072, 11.866], [8.667, 14.207, 10.434], [1.824, 2.282, 9.778], [3.224, 0.562, 1.342], [1.749, 3.363, 2.944], [4.545, 4.5, 10.83], [2.515, 12.465, 5.441], [14.074, 9.979, 2.743], [7.162, 11.708, 0.04], [9.167, 8.484, 12.621], [13.147, 8.441, 13.005], [9.884, 3.493, 4.282], [11.015, 4.823, 13.45], [10.099, 0.316, 6.789]]}}, "run_times": ["melt and quench on a learned NEP in LAMMPS, and an anneal on PET-MAD-S 1.6, 6 runs (100 atoms): 728 to 1,445 s each on 4 vCPUs (AMD EPYC, Intel Xeon).", "r²SCAN+rVV10 relaxation in VASP, 6 runs (100 atoms): 580 to 1,070 s each on 16 vCPUs (AMD EPYC, Intel Xeon).", "r²SCAN response to a field in VASP, 2 runs (100 atoms): 2,903 to 3,787 s each on 16 vCPUs (AMD EPYC).", "r²SCAN+rVV10 force constants in VASP, 2 runs (100 atoms): 477 to 485 s each on 16 vCPUs (AMD EPYC, Intel Xeon).", "r²SCAN+rVV10 elastic constants in VASP, 6 runs (100 atoms): 904 to 1,262 s each on 16 vCPUs (AMD EPYC).", "HSE06 levels in VASP, 4 runs (100 atoms): 164 to 262 s each on 16 vCPUs (AMD EPYC, Intel Xeon).", "r²SCAN optical spectrum in VASP, 4 runs (100 atoms): 359 to 683 s each on 16 vCPUs (AMD EPYC).", "r²SCAN response to a field in VASP, with no result, 2 runs: 55 to 147 s each on 16 vCPUs (AMD EPYC, Intel Xeon)."]}